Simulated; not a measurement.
{"material": "amorphous SiO₂/largely crystalline HfO₂ with an oxide layer of 75% Eu and 25% Ga", "family": "dipole layers between amorphous silica and largely crystalline hafnia", "design": {"dopant": "Ga", "codopant": "Eu", "share": 75}, "added_cations_1e14_per_cm2": {"Eu": 5.44, "Ga": 1.81}, "method": "Learned potentials made this structure. NEP89 quenched the two films, and PET-MAD relaxed them, and then, with every mass set to 25 u, melted the middle of the stack at 5000 K, held it at 3200 K for 4.5 ps, cooled it to 1400 K in 9 ps and then to 100 K, and relaxed it. r²SCAN in VASP at 420 eV (PAW, Γ point, dipole correction) then relaxed it for up to 12 steps, towards 0.12 eV/Å. Atoms tagged 0 stayed where the potentials put them, and those tagged 2 moved as one body. A threshold shift is the vacuum step of a blank, which is the same stack with a layer of HfO₂, less this stack's. The learned potential is poor for open 4f shells, so it melted Y in place of Eu, and only the DFT relaxation tells the two apart. There Eu is trivalent, with its 4f electrons held in the core, so their levels are left out of the gap. Our DFT code has no PAW file of Eu, Gd or Yb with 4f in the core, so VASP calculated these cells. The undoped ones are our DFT code's.", "check_against_measurements": {"summary": "This method missed its check against measured shifts twice. At first, against the stack with no layer, only three of La, Al, Y, Mg and Sc had the right sign, where four were asked. The blank was brought in after that, and Ti, Ta, Sr and three lanthanides were tried, the last with Y standing in for them in the melt. Differences between layers were then 0.32 V off (root mean square), where 0.25 was allowed and predicting no change gives 0.44. Against the blank, ten of the 11 shifts were too negative, and two of the three measured as positive weren't reproduced. The most negative shift was about twice the largest reported for it, and for the four new elements with negative measured shifts, differences were no better than predicting none. So the check supports a large change's direction, and not its size. Most measured doses are unknown, and two values are inferred from abstracts. The other elements, and the gap, thickness and energy, are unchecked.", "properties": {"threshold shift": {"bar": "missed, with differences between layers 0.32 V off, where 0.25 was allowed and predicting no change gives 0.44, and two of three measured positive shifts not reproduced", "least_change_taken_as_resolved": "0.75 V"}}}, "limits": "There is no silicon channel, gate metal or fixed charge, and the layer was put at the interface by hand. The potentials have no explicit long-range electrostatics. PET-MAD's energies favour large dipoles more than r²SCAN's do, so it probably exaggerates differences between layers. The slab's free faces can set its gap. The melt's height is fixed by an assumed volume for each oxide, which the added thickness mostly repeats.", "zero_of_the_shifts": "The blank only adds HfO₂ to HfO₂, which should shift nothing, yet its vacuum step lies 0.26 ± 0.05 V from that of the stack with no layer, for an unknown cause. So the zero of these shifts is unsure by about that much, and those from the blank were mostly more negative than the measured ones.", "cells": 128, "threshold_shift_V": {"mean": -0.338, "standard_error": 0.074}, "added_thickness_angstrom": {"mean": 2.546, "standard_error": 0.025}, "slab_gap_r2SCAN_plus_HSE06_opening_eV": {"mean": 4.919, "standard_error": 0.054}, "energy_per_cation_from_crystalline_oxide_eV": {"mean": -0.088, "standard_error": 0.031}, "single_cells_shifts_V": [-1.25, 0.08, -0.41, -2.26, -1.66, 0.89, 0.44, -2.06, 0.6, -0.76, -0.72, -0.19, 0.76, -0.19, -0.38, -0.29, -2.35, -0.59, 0.59, 1.34, -0.03, -0.96, -0.8, -0.54, -0.13, 0.25, -1.07, 0.16, -0.24, -0.1, -0.5, -0.78, 0.45, 0.35, 0.15, -2.33, -1.11, 0.4, -0.38, -0.72, -0.5, 0.21, -1.25, -0.78, -1.69, 0.07, -0.8, 0.94, -1.08, 1.06, -0.52, -1.41, -0.27, 0.25, -0.03, 0.75, -1.28, -0.13, 1.69, -0.16, -0.56, -0.23, 0.54, -0.47, -0.26, -0.02, 0.49, -0.23, -0.44, 0.14, -0.1, 0.29, 1.41, -1.13, -0.12, 0.92, -1.08, 1.1, -0.13, -1.76, -0.23, -1.09, -1.1, -0.22, -0.41, -2.34, -0.38, -0.51, -0.06, -1.2, 0.89, -0.69, 0.59, -0.79, 0.07, -1.01, -0.96, 0.22, -0.97, -0.4, -1.97, -0.09, -0.88, -0.1, 0.87, -0.68, -0.05, 0.02, -0.13, -0.23, -2.46, -1.45, -0.16, 0.61, 0.26, 0.7, -1.74, 0.28, -0.42, 0.97, 0.31, -0.35, 0.3, -0.31, -0.94, -1.13, -1.16, 0.15], "report": "Means over 128 cells, each ± its standard error. Learned potentials melted, quenched and relaxed them, and r²SCAN relaxed their middles further.\nThreshold shift from the blank: −0.34 ± 0.07 V. Single cells scatter by 0.84 V, with quartiles of −0.82, −0.24 and +0.21 V.\nThat is a dipole of −0.12 ± 0.03 D for each added cation, counted positive where the hafnia's side is positive.\nFrom the stack with no layer, the shift would be −0.07 ± 0.08 V. The check against measurements didn't settle which zero is better.\nFormal ionic charges on the same atoms, with no electronic screening, would give −0.38 ± 0.31 V from the blank.\nNo measured shift was compared for Eu.\nNo measured shift was compared for Ga.\nEu: effective coordination number 5.3, with Eu–O bonds of 2.30 Å. Of its oxygens, 43% also bind Si and 58% Hf. Its depths have a standard deviation of 2.0 Å.\nGa: effective coordination number 4.0, with Ga–O bonds of 1.87 Å. Of its oxygens, 36% also bind Si and 52% Hf. Its depths have a standard deviation of 2.0 Å.\nAgainst the stack with no layer, Si–O–Si bridges change by −2.5 ± 0.2 a cell, and oxygens on just one Si by +5.0 ± 0.3. Against the blank, whose HfO₂ itself opens about two bridges, they change by −0.4 ± 0.2 and +0.9 ± 0.4.\nThickness added to the stack with no layer: +2.55 ± 0.03 Å. The melt was held 2.61 Å taller, by an assumed 36.0 Å³ for each added cation with its oxygen, so this thickness mostly repeats an input.\nGap of the whole slab: 4.92 ± 0.05 eV, against 5.09 in the blank. It is r²SCAN's mean of 3.84 eV, plus the 1.08 eV that HSE06 adds in 4 of the cells.\nIn r²SCAN the highest filled state lies 91% on O, with 25% in the two unmelted outer layers. In r²SCAN the lowest empty state lies 54% on Hf, 24% on O, 11% on Eu, 7% on Ga, with 50% in the two unmelted outer layers. A state's shares are of its weight inside VASP's PAW spheres, and another division would give other shares.\nEnergy to take in a cation from Eu₂O₃ (space group 206, relaxed in r²SCAN in VASP) and Ga₂O₃ (space group 12, relaxed in r²SCAN in VASP): −0.09 ± 0.03 eV. It includes what the fast quench leaves in the glass.\nThe learned potential is poor for open 4f shells, so it melted Y in place of Eu, and only the DFT relaxation tells the two apart. The undoped ones are our DFT code's.\nr²SCAN's root mean square force on the melted atoms was 0.40 eV/Å before it relaxed them. The largest force left in a cell has a median of 0.16 eV/Å, and is at most 1.16.", "run_times": ["melt and quench of 2 cells with the learned potential PET-MAD, 64 runs (164 atoms): 2,820 to 4,438 s each on 4 vCPUs (AMD EPYC, Intel Xeon).", "r²SCAN relaxation in VASP, 128 runs (164 atoms): 998 to 4,667 s each on 16 vCPUs (AMD EPYC, Intel Xeon).", "HSE06 single point in VASP, 4 runs (164 atoms): 1,735 to 1,908 s each on 16 vCPUs (AMD EPYC, Intel Xeon)."]}